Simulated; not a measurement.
{"material": "Ni(111) on TaN-ended TaN(11−21) (ε-TaN structure)", "family": "metal films on conducting carbides and nitrides", "design": {"metal": "Ni(111)", "substrate": "epsilon-TaN(11-21):TaN"}, "interface": "Ni(111) on TaN-ended TaN(11−21) (ε-TaN structure)", "metal_structure": "fcc", "model": "A clean film on a clean face, at 0 K. It is strained to a common cell with at least six of its atoms to a layer, and never to a smaller one or a multiple of that, even where the two lattices match, so it usually meets the face at many different sites. The work of adhesion is the work to part them, or twice the metal's surface energy if that is less. The contact angle follows from it by the Young–Dupré equation.", "method": "r²SCAN+rVV10 with PAW at 450 eV, in the DFT code. The learned potential PET-MAD searched for the face's reconstruction and the film's placing, and DFT relaxed the lowest that it found, with the ceramic's lower half held and the film's outer layers rigid. There is no dipole correction. Each material's crystal and surface energy, and an insulator's band edges, were calculated once beforehand, and aren't among this design's timed runs.", "check_against_measurements": {"summary": "The work of adhesion was compared with published wetting, mostly read at second hand (Samsonov 1980, Xiao 1996, Nicholas 1998, Frage 2002, and others). Nearly all is of liquid drops, whose works were divided by 0.78, the median ratio of the liquids' measured tensions to the calculated surface energies. Only six pairs on these crystals were scored, too few for a verdict. Changes between Ag, Cu, Co and Ni on TiN were 0.89 J/m² off, against 1.68 for predicting none. The one change of substrate was 2.7 J/m² off, against a single doubtful angle for Co on ZrN, so the least change is supported only for a change of metal. On TiN and TiC, Ag, Cu, Co and Sn came out 0.5 to 1.2 J/m² too high. Pairs that reacted in the laboratory or were disputed were left out, though some are allowed here, such as Co on TiC. The angle was not scored, and the height is unchecked. Those six are all on the rock salt structure. Two that were found later, Cu on Mo₂C and Ag on Ti₂SnC, were missed by 0.1 and 0.2 J/m². The second was calculated to wet fully, so its value is just twice silver's surface energy. The other structures are unchecked, as are films of Sb, Bi and compounds.", "properties": {"work of adhesion": {"bar": "missed, with an error in a change of 1.30 J/m² where at most 0.45 was allowed, on 4 independent changes where 8 were needed", "least_change_taken_as_resolved": "1.5 J/m²"}}}, "warnings": ["This face's ending names its highest atoms, or an ionic crystal's highest cation, which needn't make up its whole outer plane.", "The pair was screened for reactions by a potential with no spin, which can miss this metal's."], "work_of_adhesion_J_per_m2": 3.38, "work_to_part_J_per_m2": 3.38, "work_to_part_before_sides_relax_J_per_m2": 3.97, "work_to_part_by_PET_MAD_J_per_m2": 3.13, "contact_angle_degrees": 68, "metal_surface_energy_J_per_m2": 2.47, "ceramic_surface_energy_mean_of_both_faces_J_per_m2": 3.29, "first_layer_above_highest_ceramic_atom_angstrom": 1.93, "first_layer_to_nearest_ceramic_atom": {"Ni–Ta": {"least_angstrom": 2.31, "mean_angstrom": 2.65}, "Ni–N": {"least_angstrom": 2.02, "mean_angstrom": 2.65}}, "in_the_top_angstrom_of_a_cell_of_the_bare_face": "3 N and 3 Ta", "area_angstrom2": 105.0, "film_principal_strains": [0.0513, -0.0402], "angle_as_laid_between_film_shortest_in_plane_bond_and_face_shortest_repeat_degrees": 7.2, "k_mesh": [3, 2, 1], "crystals": ["TaN is indexed in P-62m, with a = 5.189 Å, c = 2.904 Å, as DFT relaxed it. It started from the Crystallography Open Database's entry 2106407, which PET-MAD relaxed first."], "structure_relaxed_by_PET_MAD": {"cell_angstrom": [[-6.792, 5.886, 0.0], [-4.255, -11.772, 0.0], [0.0, 0.0, 27.953]], "elements": ["Ta", "Ta", "Ta", "N", "N", "N", "N", "N", "N", "N", "N", "N", "Ta", "Ta", "Ta", "Ta", "Ta", "Ta", "Ta", "Ta", "Ta", "N", "N", "N", "N", "N", "N", "N", "N", "N", "Ta", "Ta", "Ta", "Ta", "Ta", "Ta", "Ta", "Ta", "Ta", "N", "N", "N", "N", "N", "N", "N", "N", "N", "Ta", "Ta", "Ta", "Ta", "Ta", "Ta", "Ta", "Ta", "Ta", "N", "N", "N", "N", "N", "N", "N", "N", "N", "Ta", "Ta", "Ta", "Ta", "Ta", "Ta", "Ta", "Ta", "Ta", "N", "N", "N", "N", "N", "N", "N", "N", "N", "Ta", "Ta", "Ta", "Ta", "Ta", "Ta", "Ni", "Ni", "Ni", "Ni", "Ni", "Ni", "Ni", "Ni", "Ni", "Ni", "Ni", "Ni", "Ni", "Ni", "Ni", "Ni", "Ni", "Ni", "Ni", "Ni", "Ni", "Ni", "Ni", "Ni", "Ni", "Ni", "Ni", "Ni", "Ni", "Ni", "Ni", "Ni", "Ni", "Ni", "Ni", "Ni", "Ni", "Ni", "Ni", "Ni", "Ni", "Ni", "Ni", "Ni", "Ni", "Ni", "Ni", "Ni", "Ni", "Ni", "Ni", "Ni", "Ni", "Ni", "Ni", "Ni", "Ni", "Ni", "Ni", "Ni", "Ni", "Ni", "Ni", "Ni", "Ni", "Ni", "Ni", "Ni", "Ni", "Ni", "Ni", "Ni", "Ni", "Ni", "Ni", "Ni", "Ni", "Ni", "Ni", "Ni"], "positions_angstrom": [[-0.923, -1.424, 6.257], [-6.024, -7.31, 6.257], [-6.869, -1.424, 6.257], [-3.84, -4.206, 6.33], [-4.685, 1.68, 6.33], [-9.786, -4.206, 6.33], [-6.83, -3.151, 5.5], [-7.675, 2.735, 5.5], [-5.984, -9.037, 5.5], [-8.225, 0.062, 6.574], [-2.278, 0.062, 6.574], [-7.379, -5.824, 6.574], [-6.685, 1.657, 6.729], [-4.994, -10.115, 6.729], [-5.839, -4.229, 6.729], [-4.308, -0.184, 6.825], [-9.409, -6.07, 6.825], [-3.463, -6.07, 6.825], [-2.861, -3.234, 7.735], [-3.707, 2.652, 7.735], [-8.808, -3.234, 7.735], [-0.042, -0.076, 8.11], [-5.143, -5.962, 8.11], [-5.989, -0.076, 8.11], [-7.876, 1.968, 8.535], [-6.184, -9.804, 8.535], [-7.03, -3.918, 8.535], [-3.717, -1.565, 8.486], [-8.818, -7.451, 8.486], [-2.871, -7.451, 8.486], [-6.625, 3.783, 8.735], [-4.934, -7.989, 8.735], [-5.779, -2.103, 8.735], [-2.097, -0.14, 8.731], [-7.198, -6.026, 8.731], [-8.044, -0.14, 8.731], [-4.255, -4.91, 9.685], [-5.101, 0.976, 9.685], [-10.202, -4.91, 9.685], [-1.434, -1.643, 10.16], [-6.542, -7.548, 10.139], [-7.371, -1.639, 10.174], [-2.496, -5.523, 10.45], [-3.343, 0.349, 10.445], [-8.434, -5.534, 10.425], [-5.112, -3.275, 10.45], [-5.963, 2.613, 10.446], [-4.262, -9.144, 10.447], [-3.526, -1.809, 10.672], [-8.615, -7.705, 10.648], [-9.458, -1.791, 10.677], [-8.083, 2.149, 10.672], [-6.388, -9.635, 10.671], [-7.224, -3.746, 10.669], [-0.548, -0.634, 11.694], [-5.666, -6.566, 11.683], [-6.514, -0.624, 11.719], [-2.857, -3.269, 12.156], [-3.686, 2.592, 12.15], [-8.767, -3.271, 12.151], [-4.73, -1.364, 12.368], [-5.547, 4.523, 12.319], [-3.862, -7.199, 12.385], [-7.468, 1.058, 12.38], [-1.513, 1.032, 12.362], [-6.587, -4.896, 12.345], [-4.981, -3.482, 12.606], [-5.792, 2.412, 12.589], [-4.094, -9.346, 12.578], [-2.74, -5.372, 12.611], [-3.575, 0.466, 12.604], [-8.662, -5.42, 12.554], [-1.932, -2.281, 13.711], [-7.014, -8.182, 13.72], [-7.964, -2.218, 13.762], [-4.383, -4.988, 14.049], [-5.22, 0.808, 13.855], [-10.318, -5.066, 13.768], [-6.912, 2.951, 14.362], [-5.178, -8.882, 14.369], [-6.202, -3.003, 14.305], [-2.899, -0.638, 14.337], [-8.039, -6.538, 14.324], [-8.882, -0.474, 14.379], [-5.036, -1.211, 14.498], [-5.834, 4.741, 14.424], [-4.124, -7.062, 14.531], [-7.22, 0.797, 14.511], [-1.291, 0.774, 14.48], [-6.459, -5.163, 14.471], [-11.322, 6.089, 16.58], [-9.151, 4.912, 16.228], [-6.878, 3.571, 16.322], [-11.289, 8.434, 16.376], [-11.188, 3.623, 16.588], [-9.019, 2.481, 16.323], [-13.496, 7.231, 16.751], [-11.1, 1.291, 16.015], [-8.962, 0.077, 16.306], [-13.508, 4.91, 16.453], [-13.28, 0.213, 16.766], [-11.157, -1.004, 16.828], [-8.983, -2.253, 16.346], [-13.394, 2.586, 16.219], [-13.35, -2.164, 16.491], [-11.24, -3.366, 16.24], [-15.624, 1.366, 16.4], [-9.16, 7.264, 16.591], [-11.014, -5.804, 16.508], [-15.391, -0.946, 16.345], [-12.082, 7.199, 18.558], [-9.859, 5.974, 18.485], [-7.663, 4.809, 18.384], [-12.221, 9.547, 18.359], [-12.1, 4.811, 18.499], [-9.808, 3.631, 18.467], [-7.665, 2.484, 18.505], [-12.105, 2.423, 18.4], [-9.849, 1.27, 18.308], [-14.367, 5.992, 18.51], [-14.32, 1.334, 18.484], [-11.972, 0.129, 18.628], [-9.66, -1.079, 18.528], [-14.3, 3.637, 18.384], [-14.247, -1.066, 18.513], [-12.004, -2.285, 18.527], [-9.788, -3.413, 18.367], [-14.218, -3.393, 18.498], [-11.913, -4.61, 18.463], [-16.439, 0.121, 18.454], [-12.981, 8.328, 20.452], [-10.731, 7.151, 20.452], [-8.48, 5.973, 20.452], [-6.23, 4.796, 20.452], [-12.94, 5.973, 20.452], [-10.69, 4.796, 20.452], [-8.44, 3.619, 20.452], [-12.9, 3.619, 20.452], [-10.649, 2.442, 20.452], [-8.399, 1.265, 20.452], [-15.109, 2.442, 20.452], [-12.859, 1.265, 20.452], [-10.608, 0.087, 20.452], [-8.358, -1.09, 20.452], [-15.068, 0.087, 20.452], [-12.818, -1.09, 20.452], [-10.567, -2.267, 20.452], [-15.027, -2.267, 20.452], [-12.777, -3.444, 20.452], [-10.526, -4.621, 20.452], [-11.454, 5.973, 22.453], [-9.204, 4.796, 22.453], [-6.953, 3.619, 22.453], [-11.495, 8.328, 22.453], [-11.413, 3.619, 22.453], [-9.162, 2.442, 22.453], [-13.704, 7.151, 22.453], [-11.372, 1.265, 22.453], [-9.122, 0.087, 22.453], [-13.663, 4.796, 22.453], [-13.582, 0.087, 22.453], [-11.331, -1.09, 22.453], [-9.081, -2.267, 22.453], [-13.622, 2.442, 22.453], [-13.541, -2.267, 22.453], [-11.29, -3.444, 22.453], [-15.832, 1.265, 22.453], [-9.244, 7.151, 22.453], [-11.249, -5.799, 22.453], [-15.791, -1.09, 22.453]]}, "structure_relaxed_by_DFT": {"cell_angstrom": [[-6.792, 5.886, 0.0], [-4.255, -11.772, 0.0], [0.0, 0.0, 27.953]], "elements": ["Ta", "Ta", "Ta", "N", "N", "N", "N", "N", "N", "N", "N", "N", "Ta", "Ta", "Ta", "Ta", "Ta", "Ta", "Ta", "Ta", "Ta", "N", "N", "N", "N", "N", "N", "N", "N", "N", "Ta", "Ta", "Ta", "Ta", "Ta", "Ta", "Ta", "Ta", "Ta", "N", "N", "N", "N", "N", "N", "N", "N", "N", "Ta", "Ta", "Ta", "Ta", "Ta", "Ta", "Ta", "Ta", "Ta", "N", "N", "N", "N", "N", "N", "N", "N", "N", "Ta", "Ta", "Ta", "Ta", "Ta", "Ta", "Ta", "Ta", "Ta", "N", "N", "N", "N", "N", "N", "N", "N", "N", "Ta", "Ta", "Ta", "Ta", "Ta", "Ta", "Ni", "Ni", "Ni", "Ni", "Ni", "Ni", "Ni", "Ni", "Ni", "Ni", "Ni", "Ni", "Ni", "Ni", "Ni", "Ni", "Ni", "Ni", "Ni", "Ni", "Ni", "Ni", "Ni", "Ni", "Ni", "Ni", "Ni", "Ni", "Ni", "Ni", "Ni", "Ni", "Ni", "Ni", "Ni", "Ni", "Ni", "Ni", "Ni", "Ni", "Ni", "Ni", "Ni", "Ni", "Ni", "Ni", "Ni", "Ni", "Ni", "Ni", "Ni", "Ni", "Ni", "Ni", "Ni", "Ni", "Ni", "Ni", "Ni", "Ni", "Ni", "Ni", "Ni", "Ni", "Ni", "Ni", "Ni", "Ni", "Ni", "Ni", "Ni", "Ni", "Ni", "Ni", "Ni", "Ni", "Ni", "Ni", "Ni", "Ni"], "positions_angstrom": [[-0.923, -1.424, 6.257], [-6.024, -7.31, 6.257], [-6.869, -1.424, 6.257], [-3.84, -4.206, 6.33], [-4.685, 1.68, 6.33], [-9.786, -4.206, 6.33], [-6.83, -3.151, 5.5], [-7.675, 2.735, 5.5], [-5.984, -9.037, 5.5], [-8.225, 0.062, 6.574], [-2.278, 0.062, 6.574], [-7.379, -5.824, 6.574], [-6.685, 1.657, 6.729], [-4.994, -10.115, 6.729], [-5.839, -4.229, 6.729], [-4.308, -0.184, 6.825], [-9.409, -6.07, 6.825], [-3.463, -6.07, 6.825], [-2.861, -3.234, 7.735], [-3.707, 2.652, 7.735], [-8.808, -3.234, 7.735], [-0.042, -0.076, 8.11], [-5.143, -5.962, 8.11], [-5.989, -0.076, 8.11], [-7.876, 1.968, 8.535], [-6.184, -9.804, 8.535], [-7.03, -3.918, 8.535], [-3.717, -1.565, 8.486], [-8.818, -7.451, 8.486], [-2.871, -7.451, 8.486], [-6.625, 3.783, 8.735], [-4.934, -7.989, 8.735], [-5.779, -2.103, 8.735], [-2.097, -0.14, 8.731], [-7.198, -6.026, 8.731], [-8.044, -0.14, 8.731], [-4.255, -4.91, 9.685], [-5.101, 0.976, 9.685], [-10.202, -4.91, 9.685], [-1.455, -1.669, 10.115], [-6.551, -7.56, 10.115], [-7.395, -1.663, 10.125], [-2.487, -5.532, 10.458], [-3.335, 0.346, 10.454], [-8.43, -5.541, 10.437], [-5.12, -3.268, 10.468], [-5.964, 2.619, 10.466], [-4.271, -9.142, 10.461], [-3.533, -1.808, 10.667], [-8.623, -7.702, 10.652], [-9.469, -1.796, 10.666], [-8.081, 2.133, 10.67], [-6.388, -9.645, 10.67], [-7.232, -3.755, 10.66], [-0.564, -0.656, 11.637], [-5.664, -6.563, 11.65], [-6.521, -0.651, 11.659], [-2.857, -3.292, 12.132], [-3.685, 2.584, 12.137], [-8.785, -3.279, 12.126], [-4.733, -1.33, 12.359], [-5.561, 4.566, 12.313], [-3.863, -7.182, 12.363], [-7.42, 1.044, 12.361], [-1.468, 1.024, 12.342], [-6.57, -4.881, 12.329], [-4.975, -3.475, 12.605], [-5.784, 2.425, 12.605], [-4.097, -9.338, 12.583], [-2.723, -5.378, 12.612], [-3.56, 0.469, 12.607], [-8.66, -5.403, 12.564], [-1.923, -2.262, 13.652], [-7.019, -8.169, 13.7], [-7.933, -2.217, 13.706], [-4.351, -4.968, 14.02], [-5.156, 0.877, 13.914], [-10.264, -4.998, 13.832], [-6.909, 2.987, 14.331], [-5.169, -8.849, 14.347], [-6.162, -2.966, 14.293], [-2.853, -0.602, 14.3], [-8.019, -6.494, 14.296], [-8.848, -0.476, 14.352], [-5.005, -1.167, 14.495], [-5.813, 4.777, 14.419], [-4.091, -7.049, 14.52], [-7.192, 0.816, 14.498], [-1.259, 0.804, 14.473], [-6.429, -5.119, 14.457], [-11.313, 6.088, 16.599], [-9.141, 4.914, 16.227], [-6.871, 3.609, 16.327], [-11.279, 8.426, 16.378], [-11.174, 3.644, 16.607], [-9.006, 2.495, 16.398], [-13.494, 7.252, 16.744], [-11.1, 1.308, 16.101], [-8.936, 0.098, 16.332], [-13.482, 4.921, 16.484], [-13.276, 0.183, 16.737], [-11.148, -0.987, 16.807], [-8.956, -2.232, 16.392], [-13.389, 2.594, 16.235], [-13.356, -2.171, 16.495], [-11.213, -3.353, 16.295], [-15.596, 1.368, 16.392], [-9.128, 7.265, 16.613], [-11.041, -5.785, 16.532], [-15.424, -0.961, 16.396], [-12.084, 7.213, 18.577], [-9.863, 6.005, 18.514], [-7.653, 4.827, 18.414], [-12.198, 9.562, 18.375], [-12.082, 4.83, 18.522], [-9.797, 3.656, 18.493], [-7.648, 2.5, 18.53], [-12.091, 2.459, 18.431], [-9.827, 1.292, 18.358], [-14.35, 6.015, 18.53], [-14.298, 1.337, 18.473], [-11.971, 0.152, 18.628], [-9.675, -1.066, 18.545], [-14.302, 3.661, 18.428], [-14.225, -1.048, 18.546], [-11.997, -2.25, 18.545], [-9.764, -3.4, 18.394], [-14.205, -3.372, 18.51], [-11.911, -4.588, 18.502], [-16.436, 0.142, 18.479], [-12.965, 8.356, 20.483], [-10.715, 7.179, 20.483], [-8.464, 6.002, 20.483], [-6.214, 4.824, 20.483], [-12.924, 6.002, 20.483], [-10.674, 4.824, 20.483], [-8.424, 3.647, 20.483], [-12.884, 3.647, 20.483], [-10.633, 2.47, 20.483], [-8.383, 1.293, 20.483], [-15.093, 2.47, 20.483], [-12.843, 1.293, 20.483], [-10.592, 0.116, 20.483], [-8.342, -1.062, 20.483], [-15.052, 0.116, 20.483], [-12.802, -1.062, 20.483], [-10.551, -2.239, 20.483], [-15.011, -2.239, 20.483], [-12.761, -3.416, 20.483], [-10.51, -4.593, 20.483], [-11.438, 6.002, 22.484], [-9.188, 4.824, 22.484], [-6.937, 3.647, 22.484], [-11.479, 8.356, 22.484], [-11.397, 3.647, 22.484], [-9.146, 2.47, 22.484], [-13.688, 7.179, 22.484], [-11.356, 1.293, 22.484], [-9.106, 0.116, 22.484], [-13.647, 4.824, 22.484], [-13.566, 0.116, 22.484], [-11.315, -1.062, 22.484], [-9.065, -2.239, 22.484], [-13.606, 2.47, 22.484], [-13.525, -2.239, 22.484], [-11.274, -3.416, 22.484], [-15.816, 1.293, 22.484], [-9.228, 7.179, 22.484], [-11.233, -5.771, 22.484], [-15.775, -1.062, 22.484]]}, "run_times": ["search of a film's placings with PET-MAD (170 atoms): 158 s on 16 vCPUs (AMD EPYC).", "r²SCAN+rVV10 relaxation of a slab (170 atoms): 1,388 s on 60 vCPUs (AMD EPYC).", "r²SCAN+rVV10 relaxation of a slab, 4 runs (80 to 90 atoms): 69 to 912 s each on 16 vCPUs (AMD EPYC, Intel Xeon)."]}